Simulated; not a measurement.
{"material": "amorphous Al₂O₃ on monolayer MoTe₂", "family": "amorphous insulators on monolayer channels", "design": {"channel": "MoTe2", "host": "Al", "guest": null, "share": 0.2, "nitrogen": 0}, "what": "one periodic stack of amorphous Al₂O₃ and monolayer MoTe₂, with two interfaces", "formula": "Al68Mo12H8O106Te24", "method": "A stack is periodic, with one perfect trigonal prismatic sheet of 12 formula units between the two faces of a film of the insulator. The film was melted and quenched alone by the learned potential PET-MAD, with every mass set to 25 u, and four hydrogens on each face, which extra anions balance (two H₂O in an oxide). Restraints kept it within 21 Å, the anions apart, and each hydrogen on an anion near its face. That potential, with D3's dispersion, laid the sheet on the film and set the stack's height. Then r²SCAN+rVV10 relaxed its atoms for up to about eight steps at Γ, and r²SCAN at one other k-point lined up the sheet and the film's middle by the potentials at their atoms. The insulator's edges are medians over 6 cells of the glass alone, which PET-MAD quenched and r²SCAN relaxed. They are from PBE0 with 1/ε∞ of exact exchange, in one snapshot of PET-MAD's zero-point and 300 K vibrations. The sheet is cut from the 2H crystal, as r²SCAN+rVV10 relaxes that. Its edges are the free sheet's in HSE06, each moved as spin–orbit coupling moves r²SCAN's. The code is our DFT code, but for the crystal, the spin–orbit shifts and the glass's ε∞, which are VASP's.", "check_against_measurements": {"summary": "This method failed its check, against 20 barriers for holes by photoemission on MoS₂ and WS₂ of one or more layers. A change of insulator was 1.31 eV off (root mean square), where 0.5 was allowed and predicting no change gives 1.28. The values were 1.0 eV off, and the worst, one each of TiO₂ and ZnO, 2.5 eV. Three changes of channel on silica were 0.95 eV off, against 0.57. Six conduction edges by internal photoemission were from 0.4 eV too low to 1.4 eV too high. These figures are from before hydrogen was tethered to the anions in the melt. The channel's gap, which the barrier for electrons subtracts, is unchecked, as are the density, the permittivity and the bonds.", "properties": {}}, "caveats": ["The barriers rest on the dipoles of the film's faces, which the potential and the assumed amount of hydrogen set, and the standard errors leave that out. The potential feels no long-range field, and nothing keeps a film unpolarised. So a stack's barriers are for the film's middle, between faces whose own can differ by 2 eV. An insulator that is grown on a sheet may meet it quite differently, and its screening of the sheet's gap isn't included.", "A stack has a gap if r²SCAN gives it over 0.3 eV at its one k-point. The others are averaged in, and the mean is unsound if they are the majority.", "By our own rule, a cell is partly crystallised if its cations' strongest Bragg peak is over half a perfect crystal's. Glassy ones have 0.15 to 0.4 of it, and some lie between.", "The hybrid's gaps of these glasses can miss those of real films by about 2 eV either way. Silica's is 9.9 eV against a measured 8.9 (Afanas'ev and Stesmans, 2000).", "The quick quench leaves defects in some films, such as molecules of water, or silicon with under four anions."], "this_stack": {"electron_barrier_ev": 0.602, "hole_barrier_ev": 5.275, "r2scan_gap_at_one_k_point_ev": 1.502}, "mean_of_all_stacks": {"electron_barrier_ev": 1.482, "hole_barrier_ev": 4.395, "percent_with_a_gap": 100.0}, "partly_crystallised": false, "strongest_bragg_peak_of_the_cations": 0.154, "closest_pair_across_without_hydrogen": {"atoms": "Te–O", "angstrom": 3.06}, "hydrogens_on_no_anion": 0, "oxygens_with_two_or_more_hydrogens": 0, "quench_ps": 14.1, "structure_from_learned_potential": {"lattice_angstrom": [[12.271, 0.0, 0.0], [-6.135, 10.627, 0.0], [0.0, 0.0, 26.832]], "sites_fractional": [["Mo", 0.1422, 0.6557, 0.0665], ["Te", 0.8093, 0.3211, 0.9995], ["Te", 0.812, 0.3249, 0.1335], ["Mo", 0.311, 0.9904, 0.0665], ["Te", 0.9767, 0.6547, 0.9982], ["Te", 0.9752, 0.6563, 0.1322], ["Mo", 0.1425, 0.1549, 0.0639], ["Te", 0.8101, 0.8229, 0.9982], ["Te", 0.8116, 0.8226, 0.132], ["Mo", 0.3102, 0.491, 0.0647], ["Te", 0.9756, 0.1562, 0.9983], ["Te", 0.9778, 0.1555, 0.1322], ["Mo", 0.4769, 0.8234, 0.0666], ["Te", 0.1426, 0.4899, 0.9987], ["Te", 0.1444, 0.4905, 0.1331], ["Mo", 0.4781, 0.3229, 0.0656], ["Te", 0.1462, 0.9891, 0.9978], ["Te", 0.1413, 0.9888, 0.1315], ["Mo", 0.6437, 0.6557, 0.0653], ["Te", 0.3121, 0.3231, 0.9976], ["Te", 0.3077, 0.3225, 0.1296], ["Mo", 0.8099, 0.9895, 0.0658], ["Te", 0.4774, 0.6577, 0.9985], ["Te", 0.4768, 0.6554, 0.1324], ["Mo", 0.6443, 0.1564, 0.0679], ["Te", 0.3087, 0.8225, 0.0006], ["Te", 0.3093, 0.8225, 0.1334], ["Mo", 0.8094, 0.4892, 0.0653], ["Te", 0.48, 0.1563, 0.0006], ["Te", 0.476, 0.1565, 0.1344], ["Mo", 0.9771, 0.8222, 0.0645], ["Te", 0.6436, 0.4891, 0.9981], ["Te", 0.6437, 0.4894, 0.1326], ["Mo", 0.9775, 0.3232, 0.0661], ["Te", 0.6425, 0.9906, 0.9997], ["Te", 0.6435, 0.9885, 0.134], ["Al", 0.7403, 0.4189, 0.832], ["O", 0.4402, 0.3062, 0.3399], ["Al", 0.2232, 0.8884, 0.2544], ["O", 0.5704, 0.7388, 0.7443], ["O", 0.7284, 0.3015, 0.2986], ["O", 0.5, 0.8351, 0.8043], ["O", 0.5261, 0.5549, 0.8114], ["O", 0.3621, 0.5314, 0.3735], ["Al", 0.1157, 0.6619, 0.2781], ["Al", 0.4317, 0.4291, 0.6921], ["Al", 0.5242, 0.6007, 0.4091], ["O", 0.7293, 0.4667, 0.7664], ["O", 0.3711, 0.6435, 0.8491], ["Al", 0.7954, 0.8181, 0.4602], ["O", 0.9879, 0.131, 0.3602], ["O", 0.2141, 0.8434, 0.6111], ["Al", 0.3385, 0.5771, 0.5073], ["O", 0.7744, 0.7006, 0.7758], ["O", 0.2203, 0.2705, 0.4118], ["O", 0.4712, 0.7553, 0.3019], ["O", 0.4148, 0.7405, 0.5238], ["Al", 0.1684, 0.673, 0.7532], ["Al", 0.3464, 0.5958, 0.3137], ["O", 0.3306, 0.803, 0.45], ["O", 0.9738, 0.5417, 0.304], ["O", 0.1669, 0.8022, 0.3158], ["O", 0.4663, 0.3466, 0.7432], ["O", 0.6199, 0.1469, 0.6371], ["O", 0.2407, 0.4757, 0.5586], ["O", 0.0675, 0.8433, 0.53], ["O", 0.6167, 0.2205, 0.7182], ["O", 0.9862, 0.0792, 0.6784], ["Al", 0.2752, 0.5369, 0.6204], ["Al", 0.8271, 0.0323, 0.3712], ["Al", 0.1149, 0.1905, 0.7152], ["Al", 0.2114, 0.2125, 0.473], ["O", 0.5962, 0.5614, 0.6872], ["O", 0.0628, 0.9051, 0.6465], ["O", 0.769, 0.205, 0.4577], ["Al", 0.6055, 0.7786, 0.3375], ["O", 0.5331, 0.7621, 0.4002], ["Al", 0.4704, 0.8173, 0.7362], ["Al", 0.093, 0.9038, 0.4716], ["O", 0.3178, 0.4293, 0.7483], ["O", 0.7742, 0.8454, 0.6823], ["O", 0.1501, 0.5216, 0.6592], ["O", 0.3735, 0.9143, 0.2528], ["Al", 0.0573, 0.5062, 0.3531], ["O", 0.8453, 0.6641, 0.6898], ["O", 0.5836, 0.285, 0.8233], ["O", 0.3502, 0.0965, 0.795], ["O", 0.3823, 0.2721, 0.2417], ["Al", 0.3384, 0.1277, 0.5258], ["O", 0.7898, 0.7205, 0.5124], ["O", 0.1963, 0.009, 0.241], ["O", 0.0184, 0.2152, 0.5933], ["Al", 0.7412, 0.6439, 0.3649], ["Al", 0.198, 0.897, 0.676], ["Al", 0.947, 0.4615, 0.7692], ["Al", 0.4694, 0.8563, 0.4118], ["O", 0.558, 0.918, 0.6814], ["Al", 0.6878, 0.7083, 0.7219], ["Al", 0.76, 0.1646, 0.2971], ["O", 0.4352, 0.3322, 0.6373], ["O", 0.6979, 0.6874, 0.4223], ["Al", 0.8553, 0.6222, 0.7504], ["O", 0.7683, 0.1418, 0.3636], ["O", 0.8777, 0.4276, 0.706], ["O", 0.1217, 0.6351, 0.5097], ["O", 0.2306, 0.5244, 0.4561], ["O", 0.4266, 0.0559, 0.4944], ["O", 0.1977, 0.5848, 0.3032], ["Al", 0.491, 0.4311, 0.4889], ["Al", 0.5137, 0.0578, 0.69], ["Al", 0.3659, 0.7868, 0.8407], ["Al", 0.5531, 0.3539, 0.5943], ["Al", 0.8825, 0.0669, 0.5788], ["O", 0.9705, 0.3762, 0.5347], ["Al", 0.4731, 0.9099, 0.2944], ["O", 0.5994, 0.6324, 0.341], ["O", 0.616, 0.8076, 0.6019], ["O", 0.4022, 0.8907, 0.3608], ["O", 0.3716, 0.4868, 0.2761], ["O", 0.9957, 0.628, 0.7688], ["O", 0.3641, 0.2813, 0.503], ["Al", 0.7397, 0.786, 0.5637], ["O", 0.7394, 0.5415, 0.8637], ["Al", 0.1828, 0.6943, 0.6329], ["O", 0.7349, 0.6469, 0.5966], ["Al", 0.0194, 0.8609, 0.3796], ["Al", 0.3093, 0.9426, 0.7757], ["O", 0.8813, 0.9236, 0.5895], ["Al", 0.9842, 0.4592, 0.6558], ["Al", 0.1425, 0.1509, 0.3626], ["Al", 0.4229, 0.2047, 0.8467], ["O", 0.5944, 0.4496, 0.5386], ["O", 0.7084, 0.8591, 0.51], ["O", 0.7079, 0.4818, 0.3543], ["O", 0.146, 0.6408, 0.3918], ["O", 0.8604, 0.3879, 0.8211], ["Al", 0.5904, 0.1489, 0.4691], ["O", 0.2388, 0.0776, 0.5819], ["Al", 0.5604, 0.3566, 0.3816], ["O", 0.9198, 0.2432, 0.282], ["Al", 0.0408, 0.2617, 0.3192], ["Al", 0.4737, 0.8016, 0.5851], ["Al", 0.7352, 0.298, 0.6682], ["Al", 0.4212, 0.8967, 0.5038], ["Al", 0.2251, 0.4208, 0.4056], ["Al", 0.4044, 0.4029, 0.7938], ["O", 0.0965, 0.388, 0.3654], ["O", 0.0791, 0.3078, 0.698], ["O", 0.4882, 0.9483, 0.5658], ["O", 0.6574, 0.7496, 0.8536], ["O", 0.746, 0.9105, 0.3308], ["Al", 0.5898, 0.3189, 0.7578], ["O", 0.4543, 0.5522, 0.4803], ["O", 0.7983, 0.9699, 0.4312], ["O", 0.3876, 0.1145, 0.8994], ["O", 0.3659, 0.0469, 0.6653], ["O", 0.1065, 0.503, 0.7587], ["O", 0.2439, 0.1708, 0.6909], ["Al", 0.3534, 0.3307, 0.2952], ["O", 0.1382, 0.8445, 0.4181], ["O", 0.3683, 0.3081, 0.844], ["O", 0.9561, 0.8797, 0.4395], ["Al", 0.7697, 0.2619, 0.3989], ["Al", 0.2368, 0.1019, 0.7538], ["O", 0.1107, 0.2539, 0.4982], ["O", 0.5336, 0.4456, 0.426], ["O", 0.132, 0.1451, 0.7736], ["O", 0.8876, 0.4098, 0.379], ["Al", 0.2249, 0.4892, 0.7201], ["Al", 0.1286, 0.9102, 0.5854], ["O", 0.6207, 0.0353, 0.2832], ["Al", 0.7241, 0.9938, 0.4809], ["O", 0.878, 0.3011, 0.6385], ["Al", 0.1889, 0.6467, 0.454], ["Al", 0.9905, 0.537, 0.5433], ["Al", 0.3298, 0.1608, 0.6385], ["O", 0.4687, 0.1945, 0.5749], ["Al", 0.9316, 0.9262, 0.6553], ["O", 0.2482, 0.7907, 0.8035], ["O", 0.3411, 0.4873, 0.6622], ["Al", 0.5213, 0.7001, 0.8098], ["Al", 0.9517, 0.2047, 0.6557], ["O", 0.2039, 0.0665, 0.4805], ["O", 0.8426, 0.5075, 0.5293], ["O", 0.1292, 0.7403, 0.2244], ["O", 0.6905, 0.4092, 0.6343], ["O", 0.1278, 0.0087, 0.3592], ["Al", 0.8204, 0.25, 0.5197], ["O", 0.1889, 0.2615, 0.3116], ["O", 0.3322, 0.7004, 0.6158], ["Al", 0.8233, 0.4548, 0.3286], ["Al", 0.723, 0.567, 0.6523], ["O", 0.6606, 0.2034, 0.5318], ["Al", 0.6862, 0.6244, 0.831], ["O", 0.613, 0.25, 0.4133], ["O", 0.4306, 0.9494, 0.7401], ["O", 0.0248, 0.5768, 0.6079], ["Al", 0.6859, 0.9122, 0.655], ["O", 0.5679, 0.976, 0.4611], ["Al", 0.2292, 0.8126, 0.3751], ["O", 0.1677, 0.7424, 0.6939], ["O", 0.8967, 0.7333, 0.351], ["Al", 0.7586, 0.5808, 0.5397], ["O", 0.1892, 0.9418, 0.7383], ["O", 0.3917, 0.8876, 0.8894], ["O", 0.8157, 0.1032, 0.5288], ["O", 0.7987, 0.0628, 0.6336], ["Al", 0.5534, 0.1117, 0.5789], ["Al", 0.089, 0.331, 0.5456], ["O", 0.319, 0.6714, 0.7338], ["H", 0.4141, 0.5172, 0.2446], ["H", 0.3414, 0.2741, 0.2113], ["H", 0.2661, 0.0939, 0.2449], ["H", 0.6445, 0.276, 0.2865], ["H", 0.4724, 0.9213, 0.9054], ["H", 0.3825, 0.0334, 0.8975], ["H", 0.3244, 0.5669, 0.8676], ["H", 0.7206, 0.8363, 0.8578]]}, "structure_after_r2scan": {"lattice_angstrom": [[12.271, 0.0, 0.0], [-6.135, 10.627, 0.0], [0.0, 0.0, 26.832]], "sites_fractional": [["Mo", 0.0818, 0.5566, 0.0682], ["Te", 0.7502, 0.2253, 0.0024], ["Te", 0.7531, 0.2283, 0.1345], ["Mo", 0.2503, 0.8951, 0.0693], ["Te", 0.9189, 0.5593, 0.9997], ["Te", 0.9182, 0.5605, 0.1355], ["Mo", 0.0798, 0.0555, 0.0663], ["Te", 0.7522, 0.7273, 0.001], ["Te", 0.7515, 0.7263, 0.1329], ["Mo", 0.2503, 0.3967, 0.0666], ["Te", 0.917, 0.0603, 0.9994], ["Te", 0.918, 0.0592, 0.135], ["Mo", 0.4218, 0.7266, 0.0675], ["Te", 0.0834, 0.3936, 0.9998], ["Te", 0.0853, 0.3933, 0.1356], ["Mo", 0.4217, 0.2283, 0.0677], ["Te", 0.0864, 0.8923, 0.9997], ["Te", 0.081, 0.893, 0.1347], ["Mo", 0.5825, 0.5571, 0.0667], ["Te", 0.2519, 0.2268, 0.0007], ["Te", 0.2475, 0.2253, 0.131], ["Mo", 0.7513, 0.8964, 0.0674], ["Te", 0.4181, 0.5606, 0.9993], ["Te", 0.4182, 0.5587, 0.1343], ["Mo", 0.5826, 0.0572, 0.0696], ["Te", 0.2507, 0.7264, 0.0027], ["Te", 0.2533, 0.7255, 0.1342], ["Mo", 0.7522, 0.3966, 0.0674], ["Te", 0.4182, 0.0593, 0.0031], ["Te", 0.4179, 0.062, 0.1366], ["Mo", 0.921, 0.7259, 0.067], ["Te", 0.5852, 0.3926, 0.9993], ["Te", 0.5869, 0.3953, 0.1347], ["Mo", 0.9214, 0.2268, 0.0678], ["Te", 0.5846, 0.895, 0.0007], ["Te", 0.5851, 0.892, 0.1361], ["Al", 0.7562, 0.4495, 0.8318], ["O", 0.4411, 0.319, 0.3397], ["Al", 0.2225, 0.9017, 0.2537], ["O", 0.5896, 0.7792, 0.7478], ["O", 0.732, 0.3103, 0.2987], ["O", 0.5227, 0.8791, 0.8093], ["O", 0.5485, 0.5965, 0.8097], ["O", 0.3682, 0.5451, 0.3723], ["Al", 0.1178, 0.6768, 0.2769], ["Al", 0.4606, 0.46, 0.6861], ["Al", 0.5307, 0.6129, 0.4074], ["O", 0.753, 0.4958, 0.7635], ["O", 0.392, 0.6822, 0.8509], ["Al", 0.804, 0.8274, 0.4592], ["O", 0.995, 0.1448, 0.3593], ["O", 0.2204, 0.855, 0.6126], ["Al", 0.343, 0.5862, 0.5077], ["O", 0.793, 0.731, 0.774], ["O", 0.2278, 0.2842, 0.4098], ["O", 0.4775, 0.7661, 0.3007], ["O", 0.4213, 0.7514, 0.5232], ["Al", 0.1804, 0.7123, 0.7592], ["Al", 0.3506, 0.6085, 0.3121], ["O", 0.3374, 0.8132, 0.45], ["O", 0.9786, 0.5529, 0.303], ["O", 0.1657, 0.8146, 0.3167], ["O", 0.4853, 0.3811, 0.7405], ["O", 0.631, 0.1709, 0.6365], ["O", 0.2442, 0.4899, 0.5603], ["O", 0.0809, 0.8605, 0.5297], ["O", 0.6343, 0.2512, 0.7172], ["O", 0.9849, 0.0888, 0.6744], ["Al", 0.2975, 0.5553, 0.6221], ["Al", 0.8342, 0.0426, 0.3689], ["Al", 0.1127, 0.2099, 0.7076], ["Al", 0.2265, 0.2282, 0.4708], ["O", 0.6246, 0.5914, 0.6904], ["O", 0.0771, 0.9273, 0.6458], ["O", 0.7749, 0.2189, 0.4545], ["Al", 0.6129, 0.7902, 0.3349], ["O", 0.5416, 0.7747, 0.3986], ["Al", 0.4973, 0.8648, 0.7416], ["Al", 0.1036, 0.9184, 0.4708], ["O", 0.3478, 0.4777, 0.741], ["O", 0.7811, 0.862, 0.6807], ["O", 0.1945, 0.5418, 0.6721], ["O", 0.365, 0.9077, 0.2528], ["Al", 0.0639, 0.5194, 0.3515], ["O", 0.8784, 0.6916, 0.6871], ["O", 0.5979, 0.321, 0.8208], ["O", 0.3581, 0.1339, 0.7937], ["O", 0.4003, 0.2942, 0.2403], ["Al", 0.3524, 0.1438, 0.5243], ["O", 0.7974, 0.7301, 0.5116], ["O", 0.2092, 0.0318, 0.2438], ["O", 0.0198, 0.2192, 0.5893], ["Al", 0.7472, 0.6547, 0.3642], ["Al", 0.2099, 0.9178, 0.6764], ["Al", 0.9656, 0.49, 0.7727], ["Al", 0.4735, 0.8646, 0.4105], ["O", 0.577, 0.9496, 0.6841], ["Al", 0.6965, 0.7368, 0.7244], ["Al", 0.7622, 0.1717, 0.2949], ["O", 0.4587, 0.3447, 0.6387], ["O", 0.704, 0.6981, 0.4216], ["Al", 0.8744, 0.6537, 0.7493], ["O", 0.7716, 0.1494, 0.3617], ["O", 0.9083, 0.4384, 0.7101], ["O", 0.1312, 0.6446, 0.5117], ["O", 0.2368, 0.5352, 0.4557], ["O", 0.4362, 0.0681, 0.4931], ["O", 0.2035, 0.6024, 0.3031], ["Al", 0.505, 0.4476, 0.4884], ["Al", 0.5295, 0.0893, 0.6899], ["Al", 0.3851, 0.8268, 0.8449], ["Al", 0.5736, 0.3702, 0.594], ["Al", 0.8887, 0.0705, 0.5722], ["O", 0.9795, 0.3842, 0.5324], ["Al", 0.4738, 0.9163, 0.2924], ["O", 0.6065, 0.6442, 0.3401], ["O", 0.6212, 0.819, 0.6011], ["O", 0.4043, 0.8972, 0.3598], ["O", 0.3726, 0.4991, 0.2745], ["O", 0.0112, 0.6579, 0.7714], ["O", 0.3794, 0.2956, 0.5006], ["Al", 0.7454, 0.7951, 0.5628], ["O", 0.758, 0.5749, 0.8613], ["Al", 0.1977, 0.7101, 0.6366], ["O", 0.7451, 0.6634, 0.5971], ["Al", 0.0284, 0.8718, 0.3788], ["Al", 0.327, 0.9823, 0.7768], ["O", 0.8898, 0.9311, 0.5873], ["Al", 0.0214, 0.4436, 0.6664], ["Al", 0.15, 0.1643, 0.3607], ["Al", 0.4373, 0.2451, 0.8448], ["O", 0.6105, 0.4647, 0.5379], ["O", 0.7183, 0.8708, 0.5092], ["O", 0.7132, 0.4928, 0.3532], ["O", 0.149, 0.6508, 0.3926], ["O", 0.8777, 0.4197, 0.8245], ["Al", 0.5992, 0.1618, 0.4674], ["O", 0.2542, 0.0943, 0.5809], ["Al", 0.5643, 0.3681, 0.3799], ["O", 0.9222, 0.25, 0.2808], ["Al", 0.0465, 0.273, 0.3169], ["Al", 0.4803, 0.8134, 0.5833], ["Al", 0.7565, 0.3253, 0.6676], ["Al", 0.4291, 0.9094, 0.5027], ["Al", 0.2313, 0.4337, 0.4042], ["Al", 0.4287, 0.4459, 0.7893], ["O", 0.1037, 0.401, 0.3631], ["O", 0.0557, 0.3135, 0.6893], ["O", 0.4975, 0.962, 0.5648], ["O", 0.6821, 0.7874, 0.8545], ["O", 0.7537, 0.922, 0.3281], ["Al", 0.6087, 0.3524, 0.7555], ["O", 0.4608, 0.5636, 0.4805], ["O", 0.8046, 0.9768, 0.4285], ["O", 0.4158, 0.1627, 0.8983], ["O", 0.3763, 0.0668, 0.665], ["O", 0.1324, 0.5439, 0.7671], ["O", 0.2487, 0.1947, 0.6866], ["Al", 0.3593, 0.3449, 0.2928], ["O", 0.1469, 0.8569, 0.4181], ["O", 0.3811, 0.3469, 0.8382], ["O", 0.9647, 0.8906, 0.4396], ["Al", 0.773, 0.2717, 0.3954], ["Al", 0.2423, 0.132, 0.7514], ["O", 0.1298, 0.2717, 0.4978], ["O", 0.5417, 0.4593, 0.4249], ["O", 0.1347, 0.1753, 0.7673], ["O", 0.8928, 0.4201, 0.3773], ["Al", 0.265, 0.5581, 0.7333], ["Al", 0.1419, 0.9272, 0.5851], ["O", 0.6199, 0.0446, 0.2821], ["Al", 0.7292, 0.0002, 0.4775], ["O", 0.8828, 0.313, 0.6365], ["Al", 0.1936, 0.6572, 0.4548], ["Al", 0.0087, 0.5438, 0.5495], ["Al", 0.3415, 0.1801, 0.6375], ["O", 0.4848, 0.2122, 0.5721], ["Al", 0.9382, 0.9356, 0.6533], ["O", 0.2673, 0.833, 0.8065], ["O", 0.4056, 0.5237, 0.6425], ["Al", 0.5445, 0.7438, 0.8141], ["Al", 0.937, 0.2014, 0.6485], ["O", 0.2157, 0.0811, 0.4795], ["O", 0.8641, 0.5282, 0.5396], ["O", 0.1189, 0.7551, 0.2249], ["O", 0.7107, 0.4345, 0.6354], ["O", 0.134, 0.0217, 0.3601], ["Al", 0.831, 0.2597, 0.516], ["O", 0.1938, 0.2718, 0.3091], ["O", 0.3441, 0.7183, 0.6175], ["Al", 0.8284, 0.4658, 0.3271], ["Al", 0.7472, 0.5937, 0.6535], ["O", 0.6723, 0.2133, 0.5301], ["Al", 0.7077, 0.6624, 0.8313], ["O", 0.6169, 0.2606, 0.4112], ["O", 0.4526, 0.991, 0.7431], ["O", 0.0603, 0.568, 0.6137], ["Al", 0.6895, 0.9249, 0.6532], ["O", 0.5748, 0.9858, 0.4596], ["Al", 0.2332, 0.8217, 0.3742], ["O", 0.1852, 0.7667, 0.6967], ["O", 0.9029, 0.7447, 0.3513], ["Al", 0.7741, 0.5964, 0.5415], ["O", 0.2032, 0.9714, 0.7379], ["O", 0.3952, 0.9159, 0.8953], ["O", 0.8277, 0.1136, 0.5224], ["O", 0.7961, 0.0671, 0.6244], ["Al", 0.5664, 0.1267, 0.5782], ["Al", 0.0993, 0.3427, 0.545], ["O", 0.3458, 0.7218, 0.742], ["H", 0.3966, 0.5201, 0.2398], ["H", 0.366, 0.295, 0.2081], ["H", 0.2827, 0.1153, 0.2429], ["H", 0.6511, 0.2881, 0.2841], ["H", 0.4615, 0.9371, 0.9192], ["H", 0.4056, 0.0794, 0.8983], ["H", 0.3574, 0.6153, 0.8751], ["H", 0.7396, 0.8685, 0.8682]]}, "definitions": "The barrier for holes is the channel's valence edge less the insulator's, and that for electrons is the insulator's conduction edge less the channel's. By our own rule, the glass's valence edge passes over one filled level for every 20 anions, which in oxides usually puts it 0.2 to 0.7 eV under the highest, and with nitrogen can put it further. Its conduction edge passes over up to as many empty levels that are spread over fewer than ten atoms.", "run_times": ["r²SCAN and HSE06 on the channel in our DFT code, 2 runs (3 to 12 atoms): 17 to 235 s each on 16 vCPUs (AMD EPYC, Intel Xeon).", "melt, quench and vibrations of the glass with PET-MAD, 6 runs (125 atoms): 1,840 to 2,189 s each on 4 vCPUs (Intel Xeon).", "r²SCAN relaxation of the glass in our DFT code, 6 runs (125 atoms): 111 to 282 s each on 16 vCPUs (AMD EPYC, Intel Xeon).", "levels of the glass in our DFT code, once with HSE06 and twice with dielectric-dependent PBE0, 6 runs (125 atoms): 141 to 354 s each on 16 vCPUs (AMD EPYC, Intel Xeon).", "melt and quench of the film with PET-MAD, 16 runs (182 atoms): 1,233 to 3,356 s each on 4 vCPUs (AMD EPYC, Intel Xeon).", "relaxation of the sheet on the film with PET-MAD and D3, 16 runs (218 atoms): 474 to 2,019 s each on 4 vCPUs (AMD EPYC, Intel Xeon).", "r²SCAN+rVV10 relaxation of the stack in our DFT code, 16 runs (218 atoms): 85 to 176 s each on 16 vCPUs (AMD EPYC, Intel Xeon)."]}